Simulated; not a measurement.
{"formula": "Hf5Te4", "space_group": "I4/m", "property": "orbital make-up of the electronic states", "method": {"name": "r²SCAN, with Löwdin's projections of the states", "program": "our DFT code", "known_error": "In our tests on 61 crystals, our DFT code and VASP agreed within 0.05 eV on a centre and 1 point on a share nine times in ten, but another choice of orbitals often changes a share by 10 to 60% of itself, and typically moves a centre by 0.1 eV, or by 0.3 for an early metal's d and 0.7 for a metal's p."}, "notes": ["Our DFT code projects the states on free atoms' orbitals, made orthogonal by Löwdin's method, and our own script averages over energy, so counts and shares are approximate.", "A shell's centre is the mean energy of the middle 80% of its filled states, over all its element's atoms, and its marks are the means around their 10% and 90% points. Its count includes its share of the bonds, so a formally empty shell has one too.", "Energies are from the Fermi level, and states are counted down to −17 eV. A shell may have gaps between its marks, so its centre is a mean and needn't be a level. Weight in a distant band can pull a mark far out, and the centre too.", "Densities of states are of both spins, and are converged to about 5%, except beside narrow peaks and in dips. Those at the Fermi level are averaged over about 0.1 eV, so beside a steep edge they take in its tail.", "The rest of the states lies in shells that aren't named, such as most elements' outer s, or in no orbital, as between the atoms. Most metals' empty p shells aren't projected on, so their neighbours' counts and shares take in part of that weight.", "These states are calculated without spin–orbit coupling, which would split Hf 5d and Te 5p."], "structure": {"cell": {"a": 10.713, "c": 3.798}, "sites": [["Hf", "2a", 0, 0, 0], ["Hf", "8h", 0.3105, 0.3689, 0], ["Te", "8h", 0.0523, 0.2836, 0]], "relaxed_in": "r²SCAN", "starting_structure": "a calculated one from the Materials Project"}, "values": {"filled_shells": {"Hf 5d": {"electrons_per_atom": 3.3, "centre_eV": -2.19, "lower_mark_eV": -7.1, "upper_mark_eV": -0.3}, "Te 5s": {"electrons_per_atom": 1.7, "centre_eV": -12.56, "lower_mark_eV": -13.2, "upper_mark_eV": -9.2}, "Te 5p": {"electrons_per_atom": 4.2, "centre_eV": -4.31, "lower_mark_eV": -6.1, "upper_mark_eV": -2.4}}, "states_at_the_fermi_level_per_eV_per_atom": 0.58, "mean_states_per_eV_per_atom_in_ranges_from_the_fermi_level": {"−1.5 to 0 eV": 0.75, "−0.3 to 0 eV": 0.63, "0 to 0.3 eV": 0.43, "0 to 1.5 eV": 0.48}, "shares_at_the_fermi_level_percent": {"Hf 5d": 85, "Te 5p": 9, "Te 5s": 1, "the rest": 6}, "states_at_the_fermi_level_per_eV_per_atom_of_its_element": {"Hf 5d": 0.89, "Te 5s": 0.008, "Te 5p": 0.12}}, "ground_state": {"method": "r²SCAN", "program": "our DFT code", "energy_above_hull_meV_per_atom": 27, "magnetic_order": "none"}, "notes_on_the_results": {"notes": ["Within 1.5 eV of the Fermi level the density of states, per eV and atom and averaged over about 0.1 eV, is highest (1.07) at −0.85 eV. It stays above half of that from −1.23 to +0.08 eV. Within 1.5 eV of the Fermi level it is lowest (0.34) at +0.30 eV."]}, "run_times": {"this_property": ["Our DFT code, r²SCAN single point with density of states (9 atoms, 10×10×10 k-mesh, 18×18×18 k-mesh for the density of states): 2.4 min on 16 vCPUs (AMD EPYC)."]}}